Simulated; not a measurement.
{"formula": "LaSn5", "space_group": "Immm", "property": "optical response and colour of a metal", "method": {"name": "r²SCAN", "program": "dft", "known_error": "In our tests on 21 metals, its reflectance near 633 nm missed the measured one by 4 percentage points in the median, but by 19 to 28 in copper, TiN and AuAl₂, and in an earlier test by 38 in VN."}, "notes": ["The spectrum is that of independent particles, without local fields or spin–orbit coupling. The free electrons' damping isn't calculated, but taken as 0.1 eV. The transitions between bands are smeared by 0.1 eV, and their lifetimes, which would smooth peaks and dips, are left out.", "A reflectance is a flat surface's at normal incidence, and the colour is that of its mirror reflection in daylight. They and ε are means over polarisations. The film is free-standing and has that mean ε, and the sunlight is AM1.5G. The sphere is far smaller than the wavelength, and a value for a range is a mean over photon energy.", "r²SCAN misplaces the f levels of La, so the transitions from or to them are unreliable.", "The lowest plasmon is taken as the first energy at which ε₁ rises through zero with an ε₂ under 2, or under 5 if that zero is sharp. The strongest peak of energy loss can lie far higher. Over 8 eV ε₁ often grazes zero, so the plasmon can be many eV wide, and another zero could have counted. Its energy hasn't been tested against measurement.", "The remaining notes are on the crystal's structure and ground state.", "r²SCAN puts grey tin, the reference for Sn, about 0.1 eV per atom too far below white tin, the metal (against the real difference in Mehl et al., arXiv:2010.07168). So a metal's formation energy can be about 0.1 eV too high for each Sn atom, as our fit to measured intermetallics also finds, with a wide scatter. That changes its energy above the hull only where elemental Sn is a competing phase."], "values": {"unscreened_plasma_energy_of_free_electrons_eV": 5.51, "least_unscreened_plasma_energy_over_polarisations_eV": 4.19, "polarisation_of_plasmon_and_onset": "along c", "lowest_plasmon_eV": 13.08, "interband_onset_eV": null, "reflectance_percent": {"450 nm": 69, "550 nm": 67, "633 nm": 71, "650 nm": 71}, "permittivity_at_633_nm": {"ε1": -16, "ε2": 26}, "interband_ε2": {"0.5 eV": 70, "0.75 eV": 64, "1 eV": 56, "1.25 eV": 49, "1.5 eV": 41, "2 eV": 24, "3 eV": 16, "5 eV": 5.8}, "plasmonic_quality_−ε1/ε2_at_633_nm": 0.61, "colour_CIELAB": {"L*": 86, "a*": 2, "b*": 0, "C*": 2}, "sunlight_absorbed_by_an_opaque_piece_percent": 29, "daylight_through_a_10_nm_film_percent": 17, "width_of_hyperbolic_range_eV": 0.0, "absorption_of_a_small_sphere_in_water_um2_per_um3": {"400 to 700 nm": 10, "700 to 1350 nm": 2.9}, "mean_interband_ε2_from_800_to_2500_nm": 55}, "structure": {"cell": {"a": 4.495, "b": 6.883, "c": 11.014}, "sites": [["La", "2a", 0, 0, 0], ["Sn", "2d", 0.5, 0, 0.5], ["Sn", "8l", 0, 0.2149, 0.3358]], "relaxed_in": "r²SCAN", "starting_structure": "a calculated one, made by putting other elements into a structure from the Materials Project or the Crystallography Open Database and relaxing it with the learned potential PET-OMat"}, "ground_state": {"method": "r²SCAN", "program": "dft", "energy_above_hull_meV_per_atom": 36, "magnetic_order": "none"}, "notes_on_the_results": {"notes": ["The free electrons' plasma energy is 5.51 eV (5.7 along a, 4.2 along b and 6.4 along c). The plasmon is given for light polarised along c, where the crystal conducts best. With the transitions between bands, the lowest plasmon lies at 13.08 eV, where that polarisation's ε₁ rises through zero and ε₂, with the free electrons' part, is 0.24.", "For light polarised along c, the ε₂ of the transitions between bands is already over 1 at 0.3 eV, the lowest energy that is looked at, so no onset is given. A clear window, in which it stays under 1 just above the plasmon, is looked for only where the plasmon lies under 5 eV.", "At 633 nm, by axis, ε is −27 + 27i along a, −0.02 + 28i along b and −21 + 23i along c. Depending on the polarisation, it reflects 78% along a, 59% along b and 75% along c, a contrast of 19 points.", "The absorption of a small sphere of it in water has no strong, clear peak between 0.5 and 5 eV, but rises to 78 μm² per μm³ by 5 eV. The sphere's plasmon needs ε₁ near −3.5 and a small ε₂.", "From 1.03 eV to 1.91 eV, ε₁ is negative for one polarisation and positive for another, and that is the widest of several such stretches. But to count as hyperbolic it has to be larger in size than ε₂ in both, and no such range is 0.05 eV wide. Within that stretch it comes nearest at 1.20 eV, where ε is −17 + 60i along a, 6.9 + 34i along b and −29 + 58i along c."]}, "run_times": {"this_property": ["r²SCAN single point with independent-particle optics (6 atoms, 432 k-points, 101 bands, k·p interpolation between the k-points): 2.0 min on 4 vCPUs (AMD EPYC)."]}}